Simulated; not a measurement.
{"formula": "La3P2Se", "space_group": "Immm", "property": "electric field gradients and quadrupole couplings", "method": {"name": "r²SCAN+rVV10", "program": "dft", "known_error": "In our tests on 74 crystals, 83 quadrupole couplings of various elements lay typically 10% from the measured ones, and within 25% four times in five, though small ones can be far off."}, "notes": ["The gradients are for atoms at rest. Vzz is the tensor's principal value of largest size. A coupling is the size of eQVzz/h, for the isotope's tabulated quadrupole moment Q (Stone, IAEA, INDC(NDS)-0833, 2021). A site's number counts its element's sites in the structure's order."], "caution": "Some of these results are doubtful; see the notes after them.", "values": {"sites": {"La1": {"Vzz_1e21_V_per_m2": 6.93, "asymmetry": 0.09, "Vzz_axis": "along b (towards a neighbouring Se)", "isotope": "139La", "quadrupole_coupling_size_MHz": 34.5, "highest_NQR_line_MHz": 7.39}, "La2": {"Vzz_1e21_V_per_m2": -3.6, "asymmetry": 0.19, "Vzz_axis": "along b (towards a neighbouring P)", "isotope": "139La", "quadrupole_coupling_size_MHz": 17.9, "highest_NQR_line_MHz": 3.83}, "P": {"Vzz_1e21_V_per_m2": 0.53, "asymmetry": 0.59}, "Se": {"Vzz_1e21_V_per_m2": -1.88, "asymmetry": 0.42}}}, "structure": {"cell": {"a": 4.272, "b": 6.054, "c": 12.872}, "sites": [["La", "2a", 0, 0, 0], ["La", "4i", 0, 0, 0.3254], ["P", "4j", 0.5, 0, 0.1651], ["Se", "2d", 0.5, 0, 0.5]], "relaxed_in": "r²SCAN+rVV10", "starting_structure": "a calculated one from the Open Quantum Materials Database"}, "ground_state": {"method": "r²SCAN+rVV10", "program": "dft", "energy_above_hull_meV_per_atom": 0, "magnetic_order": "none"}, "notes_on_the_results": {"notes": ["At P and Se, a coarser mesh of k-points may change the gradient by up to a quarter, or by 0.04 × 10²¹ V/m² where it is small."]}, "run_times": {"this_property": ["r²SCAN+rVV10 single point with electric field gradients, 2 runs (6 atoms): 11 s (1,125 k-points) and 15 s (2,560 k-points) on 16 vCPUs (AMD EPYC)."]}}